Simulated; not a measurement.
{"formula": "Ag2MoTe4O12", "space_group": "C2/c", "property": "relaxed structure and formation energy", "method": {"name": "r²SCAN", "program": "our DFT code", "known_error": "On oxides and halides in our tests, it missed measured formation enthalpies by 0.07 eV per atom and volumes by 1% on average. Its competing phases and elements may have used any of our builds. Put on one zero, their energies agreed within 0.13 meV per atom in nine of ten, but about one magnetic run in fifty ended in another state."}, "notes": ["A learned potential took the relaxation's first steps, and DFT finished it. No distortion of lower symmetry was looked for, except any that an order of spins or orbitals brings, so the crystal may be unstable against one.", "The values with spin–orbit coupling rest on a further run, with no atom moved. All the others leave it out. In our tests on six compounds, our DFT code and VASP differed by 0.01 eV per atom on average in the coupling's effect on the formation energy.", "The hull is built from a list of measured and predicted phases of these elements, in the same method. Most of those were relaxed by a learned potential and then loosely by DFT, which in a few left the potential's cell as it was.", "In our tests the cohesive energies of 22 transition metals missed by 0.4 eV per atom on average, and a compound carries its elements' errors in proportion.", "A label such as Te1 counts that element's sites, in the structure's order.", "The formation energy is relative to fcc Ag, bcc Mo, trigonal Te and O₂ molecules.", "Our list of phases has no other structure of this formula, so none was compared.", "r²SCAN puts Cu's and Ag's filled d levels too high, so such a compound's gap is typically 0.8 to 1.5 eV too narrow, and can close."], "structure": {"cell": {"a": 17.642, "b": 5.764, "c": 11.513, "beta": 104.94}, "sites": [["Ag", "8f", 0.2135, 0.2253, 0.2672], ["Mo", "4e", 0, 0.3362, 0.25], ["Te", "8f", 0.0923, 0.2201, 0.5942], ["Te", "8f", 0.1552, 0.3248, 0.9305], ["O", "8f", 0.0107, 0.3746, 0.6336], ["O", "8f", 0.0214, 0.148, 0.1448], ["O", "8f", 0.1086, 0.4016, 0.3338], ["O", "8f", 0.1559, 0.157, 0.7496], ["O", "8f", 0.156, 0.4916, 0.5815], ["O", "8f", 0.2454, 0.0704, 0.0734]], "relaxed_in": "r²SCAN", "before_relaxation": {"source": "a measured one from the Crystallography Open Database", "space_group": "C2/c", "cell": {"a": 17.598, "b": 5.806, "c": 11.391, "beta": 104.28}, "sites": [["Ag", "8f", 0.2136, 0.2197, 0.2717], ["Mo", "4e", 0, 0.3415, 0.25], ["Te", "8f", 0.0932, 0.222, 0.5942], ["Te", "8f", 0.1552, 0.3277, 0.9307], ["O", "8f", 0.0108, 0.3716, 0.6334], ["O", "8f", 0.0219, 0.1569, 0.1447], ["O", "8f", 0.1083, 0.4027, 0.3351], ["O", "8f", 0.1535, 0.1558, 0.7504], ["O", "8f", 0.1564, 0.4904, 0.5833], ["O", "8f", 0.2456, 0.0693, 0.0741]]}}, "values": {"formation_energy_eV_per_atom": -1.157, "energy_above_hull_meV_per_atom": 0, "cohesive_energy_eV_per_atom": 4.03, "band_gap_eV": 2.36, "gap_is_direct": false, "least_direct_gap_eV": 2.38, "density_g_per_cm3": 5.96, "volume_Å3_per_atom": 14.88, "magnetic_order": "none", "formation_energy_with_spin_orbit_eV_per_atom": -1.144, "band_gap_with_spin_orbit_eV": 2.28, "least_direct_gap_with_spin_orbit_eV": 2.29, "dimensions_of_bonding": 3, "is_polar": false, "nearest_neighbours_Å": {"Mo–O": 1.74, "Te–O": 1.85, "Ag–O": 2.4}, "neighbours": {"Ag": "7 O at 2.40 to 2.80 Å [1 more O at 3.35 Å]", "Mo": "6 O (2 at 1.74, 2 at 1.95 and 2 at 2.18 Å, the nearest two 103° apart) [MoO₆ octahedron, uneven bonds, angles 77 to 103°]", "Te1": "3 O (1 at 1.85, 1 at 1.89 and 1 at 1.95 Å) [TeO₃ trigonal pyramid]", "Te2": "5 O (3 at 1.87 to 2.03 and 2 at 2.30 to 2.46 Å)", "O1": "1 Te at 1.85 Å and 1 Mo at 2.18 Å (Te–O–Mo 136°)", "O2": "1 Mo at 1.74 Å", "O3": "1 Mo at 1.95 Å, 1 Te at 1.98 Å (Mo–O–Te 130°) and 1 Ag at 2.40 Å", "O4": "2 Te at 1.89 and 2.30 Å and 2 Ag at 2.41 and 2.46 Å", "O5": "2 Te at 1.95 and 2.03 Å (127° apart) and 2 Ag at 2.67 and 2.80 Å", "O6": "2 Te at 1.87 and 2.46 Å and 2 Ag at 2.60 and 2.68 Å"}, "shortest_distances_of_other_pairs_Å": {"Ag–Ag": 3.22, "Ag–Mo": 3.77}, "lowest_mixture_of_other_formulas": [{"formula": "TeO2", "space_group": "P4_32_12", "share_of_atoms": 0.579, "formation_energy_eV_per_atom": -1.056, "structure_is_from": "the Materials Project"}, {"formula": "Ag2Mo2O7", "space_group": "P2_1/c", "share_of_atoms": 0.289, "formation_energy_eV_per_atom": -1.599, "structure_is_from": "the Materials Project"}, {"formula": "AgTeO3", "space_group": "P2_1/c", "share_of_atoms": 0.073, "formation_energy_eV_per_atom": -0.803, "structure_is_from": "the Materials Project"}, {"formula": "Ag13O6Te", "space_group": "Fm-3c", "share_of_atoms": 0.059, "formation_energy_eV_per_atom": -0.331, "structure_is_by_analogy": true}], "energy_above_that_mixture_meV_per_atom": -5}, "measured": ["Measured at an unlisted temperature: a = 17.598 Å, b = 5.806 Å, c = 11.391 Å and β = 104.28° (Zhou et al., Dalton Transactions, 2009; COD 7001697). The relaxed volume is 0.3% larger. In the measured cell, the relaxed fractional coordinates put every atom within 0.06 Å of its measured place.", "Measured: volume 14.84 Å³/atom (293 K, diffraction)."], "notes_on_the_results": {"notes": ["Through its 7 O, Ag shares faces with 2 Ag, edges with 4 Te, and corners with 1 Mo and 5 Te. Through its 6 O, Mo shares corners with 2 Ag and 4 Te. Through its 3 O, Te1 shares an edge with 1 Ag, and corners with 2 Ag, 1 Mo and 2 Te (Te–O–Te 127 to 130°). Through its 5 O, Te2 shares edges with 3 Ag and 1 Te, and corners with 3 Ag, 1 Mo and 2 Te (Te–O–Te 127 to 130°).", "The relaxed crystal is itself among the listed phases, one from the Materials Project, and the Materials Project or the COD lists a sample in its space group.", "No moments survive from a start with parallel spins.", "The band gap is indirect, from the zone-boundary point k = (0.5, 0.5, −0.5) to Γ. The least direct gap lies at a point near k = (1, 0.4, 0). Here k is in the reciprocal axes of the conventional cell."]}, "run_times": {"relaxation_and_ground_state": ["The learned potential PET-MAD, first guess at the structure, which DFT may not use (38 atoms): 24 s on 4 vCPUs (AMD EPYC).", "Our DFT code, r²SCAN single point, 2 runs (38 atoms): 18 s (25 k-points, spin-polarised) and 25 s (80 k-points) on 16 vCPUs (AMD EPYC).", "Our DFT code, r²SCAN single point (38 atoms, 15 k-points): 20 s on 4 vCPUs (AMD EPYC).", "Our DFT code, r²SCAN relaxation (38 atoms, 25 k-points, 10 steps): 33 s on 16 vCPUs (AMD EPYC).", "Our DFT code, r²SCAN single point with band energies, 3 runs (38 atoms, 25 k-points): from 19 s (bands at 15 k-points) to 34 s (bands at 64 k-points) on 16 vCPUs (AMD EPYC), summing to 75 s.", "Our DFT code, r²SCAN+SOC single point with band energies (38 atoms, 15 k-points, bands at 12 k-points): 40 s on 16 vCPUs (AMD EPYC).", "Together these used 54 vCPU-minutes."]}}